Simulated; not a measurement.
{"formula": "Sr2ScWO6", "space_group": "R-3", "property": "relaxed structure and formation energy", "method": {"name": "r²SCAN+U (U = 3 eV on W)", "program": "dft", "known_error": "On oxides and halides with a U in our tests, it missed measured formation enthalpies by 0.03 eV per atom and volumes by 1% on average. Its competing phases and elements may have used any of our builds. Put on one zero, their energies agreed within 0.13 meV per atom in nine of ten, but about one magnetic run in fifty ended in another state."}, "notes": ["The values with spin–orbit coupling rest on a further run, with no atom moved and the spins started along c. All the others leave it out.", "The energies of the metals with a U, and of O₂, F₂ and Cl₂, each have a shift that is fitted to measured formation enthalpies.", "The formation energy is relative to fcc Sr (ferromagnetic in r²SCAN, unlike the real metal; the moments lower that metal by about 8 meV per Sr atom), hcp Sc (ferromagnetic in r²SCAN, unlike the real metal; the moments lower that metal by about 40 meV per Sc atom), W's fitted energy and O₂'s fitted energy.", "Its gap is called direct or indirect in the zone of the magnetic cell, which is twice as large as the crystal's primitive cell and folds its bands.", "The formation energy isn't corrected for spin–orbit coupling.", "The gap in r²SCAN+U may be too narrow, but a U on Mo or W can also open a gap in a crystal that is really a metal.", "The magnetic orders were compared without spin–orbit coupling, which is strong on W, and can change which is lowest.", "r²SCAN+U can choose the wrong magnetic order, or give one to a crystal that really has none.", "A U can give moments to a compound with one d electron that really has none, as it does the metal SrVO₃, and VO₂, whose ions really pair.", "With a U, an order of the d orbitals can distort a crystal far more than it really does."], "caution": "Some of these results are doubtful; see the notes after them.", "structure": {"cell": {"a": 5.735, "c": 13.625}, "sites": [["Sr", "6c", 0, 0, 0.251], ["Sc", "3a", 0, 0, 0], ["W", "3b", 0, 0, 0.5], ["O", "18f", 0.0079, 0.4502, 0.2467]], "relaxed_in": "r²SCAN+U (U = 3 eV on W)", "before_relaxation": {"source": "a calculated one, made by putting other elements into a structure from the Materials Project or the Crystallography Open Database and relaxing it with the learned potential PET-OMat", "space_group": "I4/m", "cell": {"a": 5.702, "c": 8.263}, "sites": [["Sr", "4d", 0, 0.5, 0.25], ["Sc", "2a", 0, 0, 0], ["W", "2b", 0, 0, 0.5], ["O", "4e", 0, 0, 0.2538], ["O", "8h", 0.2088, 0.3062, 0]]}}, "values": {"formation_energy_eV_per_atom": -3.18, "energy_above_hull_meV_per_atom": 0, "band_gap_eV": 0.95, "gap_is_direct": false, "least_direct_gap_eV": 1.46, "density_g_per_cm3": 6.42, "volume_Å3_per_atom": 12.94, "magnetic_order": "antiferromagnetic", "kind_of_order_is_decided_in_this_method": true, "net_moment_μB_per_formula_unit": 0.0, "band_gap_with_spin_orbit_eV": 0.85, "dimensions_of_bonding": 3, "is_polar": false, "nearest_neighbours_Å": {"W–O": 1.97, "Sc–O": 2.09, "Sr–O": 2.56}, "neighbours": {"Sr": "12 O (3 at 2.56, 6 at 2.83 and 3 at 3.18 Å) [distorted SrO₁₂ cuboctahedron]", "Sc": "6 O at 2.09 Å [ScO₆ octahedron]", "W": "6 O at 1.97 Å [WO₆ octahedron]", "O": "1 W at 1.97 Å, 1 Sc at 2.09 Å (W–O–Sc 162°) and 4 Sr (1 at 2.56, 2 at 2.83 and 1 at 3.18 Å)"}, "shortest_distances_of_other_pairs_Å": {"Sr–W": 3.39, "Sr–Sc": 3.42, "Sr–Sr": 4.0}, "lowest_mixture_of_other_formulas": [{"formula": "Sr2WO5", "space_group": "C2/m", "share_of_atoms": 0.667, "formation_energy_eV_per_atom": -2.944, "structure_is_from": "our own calculations"}, {"formula": "SrSc2O4", "space_group": "Pnma", "share_of_atoms": 0.233, "formation_energy_eV_per_atom": -3.732, "structure_is_from": "the Materials Project"}, {"formula": "Sc2O3", "space_group": "Ia-3", "share_of_atoms": 0.083, "formation_energy_eV_per_atom": -3.946, "structure_is_from": "the Materials Project"}, {"formula": "W", "share_of_atoms": 0.017}], "energy_above_that_mixture_meV_per_atom": -18}, "notes_on_the_results": {"notes": ["A learned potential took the relaxation's first steps, and DFT finished it. Its relaxation looked for no distortion of lower symmetry, except any that an order of spins or orbitals brings. A separate calculation of its harmonic phonons, in the same method, gave an imaginary mode. That may mean that the crystal would distort at 0 K, but in a metal or a magnet it can also be only an error of that calculation. These values are for the structure as given.", "The hull is built from a list of measured and predicted phases of these elements, in the same method. Most of those were relaxed by a learned potential and then loosely by DFT, which in a few left the potential's cell as it was. Where a further search of such a phase's structure and magnetic order ended lower and lowers the hull, that result counts.", "The crystal's relaxation began in space group I4/m with 10 atoms in the primitive cell, and didn't keep that symmetry.", "Through its 12 O, Sr shares faces with 6 Sr, 4 Sc and 4 W, and corners with 12 Sr. Through its 6 O, Sc shares faces with 8 Sr, and corners with 6 W. Through its 6 O, W shares faces with 8 Sr, and corners with 6 Sc.", "Another structure of this formula, one from Alexandria in space group P-1, lies 2 meV per atom above the crystal, which counts as a tie, and has nearly the same volume.", "The lowest calculated mixture of competing phases rests on the fitted energy of W, with which that metal's compounds are usually off by 0.1 eV for each of its atoms, and seldom by over 0.3. Alloys and other metal-rich compounds of W are left out in r²SCAN+U, and one of them might lower the mixture.", "Occupations of the d shells' natural orbitals, out of 1 for each spin, with U = 3 eV on W: W, majority 0.95, 0.37 × 2, 0.30 × 2 and minority 0.36 × 2, 0.28 × 2, 0.23.", "The electrons with a U may settle in several states, and this is the lowest that a search found in this cell. The orbitals with a U have less symmetry than the starting structure, and the atoms were free to follow."]}, "run_times": {"relaxation_and_ground_state": ["r²SCAN+U single point, 2 runs (10 atoms, 4×4×4 k-mesh, spin-polarised): 10 to 13 s each on 4 vCPUs (AMD EPYC).", "r²SCAN+U search for the lowest filling of the orbitals, 3 runs (spin-polarised, light settings): from 16 s (20 atoms, 12 k-points) to 2.3 min (10 atoms, 3×3×3 k-mesh) on 4 vCPUs (AMD EPYC), summing to 3.6 min.", "r²SCAN+U single point, 7 runs: from 10 s (10 atoms, 5×5×5 k-mesh, light settings) to 17 s (10 atoms, 4×4×4 k-mesh, spin-polarised) on 4 vCPUs (AMD EPYC), summing to 1.7 min.", "r²SCAN+U single point, 9 runs (spin-polarised): from 8 s (10 atoms, 5×5×5 k-mesh, light settings) to 35 s (20 atoms, 180 k-points) on 16 vCPUs (AMD EPYC), summing to 2.0 min.", "r²SCAN+U relaxation, 5 runs (10 atoms, spin-polarised): from 17 s (5×5×5 k-mesh, 4 steps) to 40 s (5×5×5 k-mesh, 14 steps) on 16 vCPUs (AMD EPYC), summing to 2.2 min.", "r²SCAN+U single point with band energies, 4 runs (20 atoms, spin-polarised): from 20 s (60 k-points, bands at 17 k-points) to 45 s (180 k-points, bands at 285 k-points) on 16 vCPUs (AMD EPYC), summing to 2.1 min.", "r²SCAN+U+SOC single point with band energies, 2 runs (20 atoms, 60 k-points): 3.0 min (bands at 17 k-points) and 19 min (with a search for the band edges over many further k-points) on 16 vCPUs (AMD EPYC).", "Together these used 7.9 vCPU-hours."]}}